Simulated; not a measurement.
{"material": "amorphous As₂₇Ge₅Se₆₈", "nominal_atomic_percent": {"As": 27.0, "Ge": 5.0, "Se": 68.0}, "how_its_cells_were_made": "A learned potential (a NEP) cooled 6 melts of about 100 atoms (starting temperature 1200 K) at 0.7 K/ps, under 0.3 GPa, and another, PET-MAD, annealed them. VASP, in r²SCAN+rVV10 without spin, then relaxed each glass's atoms and volume at 0 K. The melts were cooled under a load, which was chosen to bring six trial glasses near their measured densities. So fast a quench leaves more disorder than a real glass has, and the composition may really crystallise or unmix.", "cell": "Number 2 of 6. One cell's values scatter about the glass's.", "atoms_in_the_cell": {"As": 28, "Ge": 5, "Se": 70}, "structure": {"method": "A learned potential's quench, last relaxed in r²SCAN+rVV10 by our DFT code.", "cubic_cell_side_angstrom": 14.428, "positions_angstrom": {"As": [[10.65, 11.61, 11.47], [0.39, 2.33, 4.96], [0.11, 13.38, 6.62], [5.02, 1.27, 6.44], [13.67, 0.98, 1.72], [9.29, 6.96, 10.28], [3.2, 13.06, 7.29], [2.45, 6.19, 11.77], [0.2, 14.22, 10.02], [3.15, 6.25, 4.2], [5.21, 1.55, 12.71], [9.64, 2.68, 10.74], [4.88, 1.96, 1.84], [11.69, 1.85, 8.17], [8.18, 7.31, 0.56], [2.72, 11.59, 3.96], [10.39, 10.84, 1.91], [2.61, 10.38, 12.14], [8.56, 9.55, 8.25], [6.39, 4.34, 10.36], [11.57, 5.32, 12.46], [12.19, 4.28, 1.07], [4.76, 12.89, 11.83], [13.8, 6.06, 10.05], [13.92, 5.85, 5.04], [3.99, 8.89, 2.35], [1.18, 2.98, 10.0], [8.23, 12.68, 13.69]], "Ge": [[8.88, 12.63, 6.5], [8.4, 1.07, 1.55], [5.09, 4.51, 6.78], [13.22, 12.42, 14.19], [4.89, 7.48, 13.54]], "Se": [[2.57, 7.19, 14.01], [0.59, 13.91, 0.33], [6.08, 9.56, 13.5], [11.38, 8.69, 1.25], [1.18, 7.66, 10.3], [8.05, 6.24, 6.54], [1.09, 2.29, 2.65], [10.9, 7.56, 12.14], [3.37, 10.9, 6.2], [13.95, 11.25, 5.61], [13.74, 1.79, 11.01], [9.8, 10.8, 13.62], [10.13, 4.52, 14.27], [12.78, 3.73, 4.84], [7.09, 9.42, 1.18], [8.98, 6.88, 2.81], [12.08, 13.45, 12.34], [8.05, 5.49, 11.78], [8.93, 3.43, 4.26], [9.63, 0.14, 14.18], [12.11, 7.44, 5.39], [7.24, 14.01, 3.02], [8.53, 12.74, 11.27], [12.96, 13.33, 8.44], [3.74, 0.49, 11.09], [6.42, 10.56, 7.85], [13.84, 10.25, 13.4], [13.0, 2.33, 14.31], [4.13, 2.82, 8.11], [7.54, 5.08, 3.38], [5.52, 13.79, 7.8], [0.42, 11.11, 11.46], [4.37, 4.19, 4.51], [10.47, 10.32, 4.34], [6.9, 2.72, 0.72], [13.44, 0.33, 4.97], [12.73, 8.57, 3.3], [13.33, 5.88, 14.03], [7.15, 7.1, 8.49], [7.36, 2.11, 10.19], [7.41, 4.03, 7.02], [14.13, 6.67, 2.74], [3.13, 0.14, 5.38], [4.42, 6.64, 7.56], [4.8, 11.09, 2.79], [6.08, 6.05, 0.58], [10.18, 2.22, 2.61], [3.28, 12.18, 13.61], [2.29, 6.42, 6.43], [4.63, 7.11, 11.2], [10.46, 1.16, 6.11], [12.38, 12.2, 1.97], [10.51, 3.89, 8.82], [8.48, 9.24, 10.63], [12.41, 7.23, 8.39], [4.94, 7.83, 4.3], [8.28, 0.49, 6.73], [0.42, 9.96, 7.36], [10.63, 12.65, 4.86], [9.85, 11.72, 8.43], [10.44, 0.59, 9.76], [0.09, 4.45, 8.43], [12.95, 9.48, 8.71], [4.8, 3.83, 12.12], [1.78, 9.51, 3.24], [7.16, 11.16, 5.71], [1.44, 1.19, 8.42], [3.84, 11.31, 10.26], [5.3, 14.04, 1.66], [3.42, 1.76, 14.36]]}}, "density": {"method": "The volume that VASP's r²SCAN+rVV10 gave after the learned potential's quench.", "known_error": "It was about 4% under the measured density in 32 chalcogenide glasses and films.", "g_per_cm3": 4.42}, "thermal_conductivity": {"method": "Calculated by the harmonic theory of Allen and Feldman, in r²SCAN+rVV10 without spin, by our plane-wave PAW DFT code. That relaxed the cell's atoms again at its volume, to 0.003 eV/Å, and found its force constants by perturbation theory, at 300 eV and Γ. They were interpolated to 4×4×4 wavevectors. The long-ranged forces of the Born charges are left out in this cell, where the filled and empty levels at that k-point, which may be a defect's, lie within 0.5 eV, and the levels there are smeared by 0.05 eV. A mode's diffusivity sums its couplings to the others by the heat flux, and we gave that sum's delta function a Gaussian's standard deviation of 0.37 meV, which is four spacings of the lower half of the modes. The modes have Bose–Einstein statistics, and the structure is frozen at every temperature. Anharmonicity, the long free paths of sound waves, any electrons' heat and a film's interfaces are left out.", "known_error": "It usually reads low, and it failed its check on changes. For about 35 chalcogenide glasses and films at room temperature, it gave a median of about 0.75 of the measured value, and 0.6 to 1.15 for eight in ten. Most bulk selenides read about 0.7, as did Ge₂Sb₂Te₅, the best-measured film, while one laboratory's films and two Te-rich glasses mostly read high. It followed the changes among bulk Ge–Ga–Se glasses, but among like tellurides it did worse than assuming none. Other temperatures are unchecked, and many such glasses soften or crystallise below 600 K.", "cautions": ["Some of these results are doubtful; see the notes after them."], "at_300_k_w_per_m_k": 0.157, "along_x_y_and_z_at_300_k_w_per_m_k": [0.12, 0.207, 0.144], "by_temperature_w_per_m_k": {"100 K": 0.143, "150 K": 0.151, "200 K": 0.154, "250 K": 0.156, "300 K": 0.157, "400 K": 0.158, "500 K": 0.158, "600 K": 0.159}, "notes_on_the_results": {"cautions": ["In this cell, some interpolated modes away from Γ are imaginary, and are left out."]}}, "run_times": ["r²SCAN+rVV10 relaxation, perturbation theory and Allen–Feldman sums in our DFT code (103 atoms): 1,532 s on 16 vCPUs (AMD EPYC)."]}